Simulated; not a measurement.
{"formula": "CrAl14", "space_group": "P4_2/mnm", "property": "altermagnetism and spin splitting", "method": {"name": "r²SCAN", "program": "dft", "known_error": "Its classing of a given order agreed with a second analysis for all 137 antiferromagnets in our tests, so it is as sure as the calculated order and structure."}, "notes": ["The remaining notes are on the crystal's structure and ground state.", "r²SCAN puts the magnetic metals Cr, Fe and Co too low in energy beside many of their compounds, so one that has been made can seem unstable, most of all where that element is among its competing phases.", "r²SCAN can give a metal moments that are too large, or that the real one lacks, and can choose the wrong order."], "caution": "The crystal's structure or ground state is in some doubt; see the notes after the results.", "structure": {"cell": {"a": 9.642, "c": 5.129}, "sites": [["Cr", "2a", 0, 0, 0], ["Al", "4f", 0.4035, 0.4035, 0], ["Al", "8i", 0.0699, 0.7376, 0], ["Al", "8i", 0.1309, 0.457, 0], ["Al", "8j", 0.1741, 0.1741, 0.2506]], "relaxed_in": "r²SCAN", "starting_structure": "a calculated one from the Open Quantum Materials Database"}, "values": {"is_altermagnet": false, "largest_spin_moment_within_a_sphere_μB": 2.57, "best_other_order_less_best_altermagnet_meV_per_magnetic_atom": -38}, "ground_state": {"method": "r²SCAN", "program": "dft", "energy_above_hull_meV_per_atom": 89, "magnetic_order": "antiferromagnetic"}, "notes_on_the_results": {"notes": ["In the calculated order, spins are opposed in all of the Cr–Cr pairs at 5.13 Å and in half at 7.28 Å. The real crystal's pattern can be another.", "It isn't an altermagnet, since a translation takes one spin's atoms to the other's, which makes the two spins' bands the same at every k-point. Of the orders that were searched, the best altermagnet lies 38 meV per Cr higher. That compares the best order of each sort on the structure and k-points of the search's rougher runs, and so leaves out what each gains by relaxing.", "The remaining notes are on the crystal's structure and ground state.", "In its magnetic order, a distortion shifts atoms by up to 0.07 Å, which is averaged out in the structure that is given."]}}